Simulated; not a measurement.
{"formula": "Ba4In3Ge", "space_group": "Pmm2", "property": "magnetic moments under pressure", "method": {"name": "r²SCAN, from cells of slightly less and more volume with the shape and atoms relaxed, at 0 K", "program": "our DFT code", "known_error": "In our tests of r²SCAN on three strongly magnetic metals, the net moment's fall with pressure was within 12% of the measured one in two of them, but three times too small in YFe₂, and in 29 crystals whose d ln m/d ln V was 1 or more, another meta-GGA found no magnetic order in half, and typically differed by a factor of two in the rest."}, "caution": "The crystal's structure or ground state is in some doubt; see the notes after the results.", "values": {"log_moment_slope_with_log_volume": 0.28, "hydrostatic_bulk_modulus_GPa": 25.2}, "structure": {"cell": {"a": 4.8, "b": 5.036, "c": 13.116}, "sites": [["Ba", "1a", 0, 0, 0], ["Ba", "1b", 0, 0.5, 0.4916], ["Ba", "1c", 0.5, 0, 0.262], ["Ba", "1d", 0.5, 0.5, 0.7894], ["In", "1a", 0, 0, 0.7062], ["In", "1b", 0, 0.5, 0.1956], ["In", "1c", 0.5, 0, 0.5698], ["Ge", "1d", 0.5, 0.5, 0.0664]], "relaxed_in": "r²SCAN", "starting_structure": "a calculated one from the Alexandria database"}, "ground_state": {"method": "r²SCAN", "program": "our DFT code", "energy_above_hull_meV_per_atom": 36, "magnetic_order": "antiferromagnetic"}, "repeats": [{"of": "a calculation under pressure", "report": ["This is VASP's calculation of the response to pressure, in r²SCAN, after the crystal was relaxed again.", "Under pressure: with 2% less and more volume (steps of 0.02 in ln V), and the shape and atoms relaxed, in the same magnetic order, the pressure changes by +0.52 and −0.36 GPa, which is a bulk modulus of 22.0 GPa.", "The integral of the spin density's size, which is 0.23 μB per atom, changes by −0.62% when squeezed and by +0.37% when stretched, so d ln m/d ln V is 0.25.", "To allow for noise, this repeat takes a kink 1.5 times as large as a first run would. It may leave a strained cell's shape less fully relaxed."], "run_times": {"this_calculation": ["The learned potential PET-OMat, finite-difference Hessian to precondition DFT's relaxation, 6 runs (16 atoms): 14 to 17 s each on 4 vCPUs (AMD EPYC), summing to 92 s."]}}], "notes_on_the_results": {"notes": ["With 2% less and more volume (steps of 0.02 in ln V), and the shape and atoms relaxed, in the same magnetic order, the pressure changes by +0.53 and −0.48 GPa, which is a bulk modulus of 25.2 GPa. Each 1% of volume changes a by 0.27%, b by 0.30% and c by 0.43%.", "The integral of the spin density's size, which is 0.23 μB per atom, changes by −0.62% when squeezed and by +0.51% when stretched, so d ln m/d ln V is 0.28.", "The remaining notes are on the crystal's structure and ground state.", "Only some starts reach its moments, and DFT often gives such a metal moments that the real one lacks, so this one's may not be real.", "In its magnetic order, a distortion shifts atoms by up to 0.01 Å, which is averaged out in the structure that is given."]}, "run_times": {"this_property": ["Our DFT code, r²SCAN relaxation in a fixed cell, 7 runs (16 atoms, 144 k-points, spin-polarised): from 2.0 min (1 step) to 7.6 min (4 steps) on 16 vCPUs, summing to 31 min."]}}